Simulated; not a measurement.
{"formula": "YHfRu2", "space_group": "P4/mmm", "property": "surface energy and work function", "of": {"face": "(0 0 1)", "terminations": ["Y, with Ru at 1.81 Å beneath it as cut", "Ru, with Hf at 1.54 Å beneath it as cut"]}, "method": {"name": "r²SCAN on a slab", "program": "dft", "known_error": "In our r²SCAN tests, work functions were 0.2 eV too low on average and up to 0.7 (37 faces of 16 crystals), and five elements' mean surface energies within 21% of measurement; compounds' are untested."}, "notes": ["The surface stress is rough: in our test on one face of a metal, it went from 0.8 to 1.9 N/m with the mesh and the thickness.", "The cut breaks 37.0 Y–Ru (2.95 Å) and 9.2 Y–Hf (3.35 Å) bonds per nm², for the two new faces together.", "The slab's two sides differ, so its energy and stress are their means, and any pair of numbers is in the order of the terminations.", "The slab is bare and stoichiometric. A learned potential (PET-OMat) chose its cut and starting positions, from which r²SCAN relaxed it, with its middle held. A reconstruction may have been missed, and no other thickness was tried.", "The values leave out spin–orbit coupling."], "caution": "Some of these results are doubtful; see the notes after them.", "structure": {"cell": {"a": 3.288, "c": 6.701}, "sites": [["Y", "1a", 0, 0, 0], ["Hf", "1b", 0, 0, 0.5], ["Ru", "2h", 0.5, 0.5, 0.2706]], "relaxed_in": "r²SCAN", "starting_structure": "a calculated one from the Alexandria database", "slab": {"atoms": 8, "thickness_A": 13.4, "surface_cell": {"a": 3.29, "b": 3.29, "gamma": 90.0}}}, "values": {"mean_surface_energy_J_per_m2": 2.17, "work_function_eV": [3.27, 4.03], "mean_tensile_surface_stress_averaged_over_directions_N_per_m": 1.2, "outer_atoms_move_out_from_slab_middle_A": [{"Y": -0.07}, {"Ru": -0.15}]}, "ground_state": {"method": "r²SCAN", "program": "dft", "energy_above_hull_meV_per_atom": 6, "magnetic_order": "none"}, "notes_on_the_results": {"notes": ["The final run, on a finer mesh than the relaxation's, leaves forces of up to 0.11 eV/Å, so the moves are rough.", "Another cut of this face gives 2.06 J/m².", "The remaining notes are on the crystal's structure and ground state.", "Learned potentials relaxed some other structures of this formula and put them higher, and DFT didn't calculate them, so one may still be lower."]}, "run_times": {"this_property": ["The learned potential PET-OMat, first guess at the structure, which DFT may not use (4 atoms): 11 s on 4 vCPUs (AMD EPYC).", "The learned potential PET-OMat, screening and relaxations of candidate slabs, 3 runs (at most 112 atoms): from 16 s (1 face) to 2.2 min (14 faces) on 16 vCPUs (AMD EPYC), summing to 3.2 min.", "r²SCAN relaxation in a fixed cell, 5 runs (cell with vacuum): from 14 s (16 atoms, 64 k-points, 4 steps) to 91 s (40 atoms, 33 k-points, 7 steps) on 16 vCPUs, summing to 3.9 min.", "r²SCAN relaxation in a fixed cell (8 atoms, 121 k-points, cell with vacuum, 4 steps): 55 s on 4 vCPUs (Intel Xeon).", "r²SCAN single point, 4 runs (cell with vacuum): from 31 s (20 atoms, 153 k-points) to 93 s (40 atoms, 85 k-points) on 16 vCPUs (AMD EPYC), summing to 3.1 min.", "r²SCAN single point, 7 runs: from 42 s (4 atoms, 2,890 k-points) to 2.3 min (8 atoms, 1,700 k-points) on 4 vCPUs (Intel Xeon), summing to 10 min.", "Together these used 3.5 vCPU-hours.", "These runs were for 6 cuts of its faces together."]}}